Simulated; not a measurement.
{"formula": "MgCuAl4", "space_group": "Cmcm", "property": "pair of antisites", "of": {"defect": "Al and Mg on each other's sites", "charge": 0}, "method": {"name": "r²SCAN supercell, relaxed in a fixed cell", "program": "dft", "known_error": "It wasn't checked against measurement; in our tests larger cells changed it by up to 0.52 eV, and may change it by more where the two atoms aren't neighbours or leave their sites."}, "notes": ["Two nearby atoms of unlike elements, from among Al, Cu and Mg, were exchanged in a supercell of 48 atoms that repeats every 9.3 Å, and all atoms were relaxed in the fixed cell.", "An element's sites are numbered in the order in which the structure lists them."], "structure": {"cell": {"a": 3.906, "b": 14.506, "c": 7.078}, "sites": [["Mg", "4c", 0, 0.3765, 0.25], ["Cu", "4c", 0, 0.7392, 0.25], ["Al", "4a", 0, 0, 0], ["Al", "4c", 0, 0.5705, 0.25], ["Al", "8f", 0, 0.184, 0.0576]], "relaxed_in": "r²SCAN", "starting_structure": "a calculated one from the Alexandria database"}, "values": {"energy_to_exchange_two_nearby_atoms_eV": 0.65}, "ground_state": {"method": "r²SCAN", "program": "dft", "energy_above_hull_meV_per_atom": 49, "magnetic_order": "none"}, "notes_on_the_results": {"notes": ["The cheapest pair that stays exchanged is Al2–Mg (2.81 Å), whose exchange takes 0.65 eV.", "The mean distance to the atoms that were nearest to each site goes from 2.45 to 2.60 Å with Mg on Al2's site (1 Cu) and from 2.98 to 2.89 Å with Al on Mg's site (2 Cu, 1 Mg and 6 Al, which end at 2.61 to 3.02 Å).", "A learned potential (PET-OMat) gave DFT its first guesses, and found no other low minimum by pushing the atoms around this pair, leaving aside any in which it goes back. Also relaxed: Al1–Mg (3.18 Å), 0.10 eV higher; Al3–Mg (3.05 Å), 0.37 eV higher; Al3–Mg (3.11 Å), 0.40 eV higher; Al3–Cu (2.44 Å), 0.42 eV higher; Al2–Cu (2.45 Å), 0.54 eV higher; Al3–Cu (2.51 Å), 0.60 eV higher; Al1–Cu (4.35 Å), 0.67 eV higher; Al1–Cu (4.18 Å), 0.74 eV higher; Cu–Mg (3.92 Å), 2.12 eV higher. Part of that comparison is only on the relaxation's coarser k-points. Cu–Mg (2.79 Å) doesn't count, since on relaxing one of the two atoms goes back to its own site.", "The remaining notes are on the crystal's structure and ground state.", "The crystal's relaxation began in space group P2_1/m with 12 atoms in the primitive cell, and ended within 0.03 Å of the higher symmetry of space group Cmcm."]}, "run_times": {"this_property": ["The learned potential PET-OMat, relaxations of a supercell with an antisite pair, 2 runs (48 atoms): 40 s (10 defect positions) and 57 s (1 defect position) on 16 vCPUs (AMD EPYC).", "r²SCAN relaxation in a fixed cell, 13 runs (48 atoms, 24 k-points): from 16 s (4 steps) to 1.8 min (15 steps) on 16 vCPUs, summing to 9.8 min.", "r²SCAN single point, 26 runs: from 18 s (12 atoms, 720 k-points) to 2.4 min (48 atoms, 180 k-points) on 16 vCPUs, summing to 25 min.", "r²SCAN single point (12 atoms, 96 k-points): 10 s on 4 vCPUs (Intel Xeon).", "Together these used 9.8 vCPU-hours.", "Its runs, timed or not, include those on the perfect crystal."]}}